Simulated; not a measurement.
{"formula": "Hf2Al", "space_group": "I4/mcm", "property": "Raman spectrum", "method": {"name": "harmonic modes at Γ, from force constants by perturbation theory in r²SCAN", "program": "The DFT code, with our own scripts for the modes and their symmetries", "known_error": "In our tests on 8 metals, half of 23 measured Raman lines were met within 2.1%, but three were 13 to 15% off."}, "notes": ["The lines' areas aren't calculated.", "The k-points can move a metal's low modes far: in our tests a denser mesh raised one by half in one metal, and made a large imaginary one real in another.", "The values leave out spin–orbit coupling."], "caution": "Some of these results are doubtful; see the notes after them.", "structure": {"cell": {"a": 6.815, "c": 5.232}, "sites": [["Hf", "8h", 0.1513, 0.6513, 0], ["Al", "4a", 0, 0, 0.25]], "relaxed_in": "r²SCAN", "starting_structure": "a calculated one from the Materials Project"}, "values": {"lines_allowed_by_symmetry": 5, "strongest_line_cm-1": null, "strongest_line_percent_of_area": null, "strongest_line_efficiency_1e-9_per_cm_per_sr": null, "total_efficiency_1e-9_per_cm_per_sr": null, "lines": [{"frequency_cm-1": 94, "symmetry": "Eg", "kinetic_energy_and_motion": "Hf 98%"}, {"frequency_cm-1": 124, "symmetry": "B2g", "kinetic_energy_and_motion": "Hf 100%"}, {"frequency_cm-1": 129, "symmetry": "B1g", "kinetic_energy_and_motion": "Hf 100%"}, {"frequency_cm-1": 153, "symmetry": "A1g", "kinetic_energy_and_motion": "Hf 100%"}, {"frequency_cm-1": 291, "symmetry": "Eg", "kinetic_energy_and_motion": "Al 98%"}], "optical_modes_by_where_symmetry_allows_them": {"Raman": "A1g + B1g + B2g + 2Eg", "infrared": "A2u + 2Eu", "neither Raman nor infrared": "2A2g + B1u"}}, "ground_state": {"method": "r²SCAN", "program": "dft", "energy_above_hull_meV_per_atom": 37, "magnetic_order": "none"}, "notes_on_the_results": {"notes": ["In r²SCAN the crystal has no gap, so any laser would be in resonance.", "A separate calculation of its harmonic spectrum, by frozen waves, found no imaginary mode at its own wavevectors."]}, "run_times": {"this_property": ["r²SCAN DFPT Γ-point phonons with their ground state (6 atoms, 720 k-points): 4.7 min on 16 vCPUs (Intel Xeon)."]}}